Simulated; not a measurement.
{"formula": "K2CoF6", "space_group": "Fm-3m", "property": "magnetic ordering temperature, exchange couplings and magnons", "method": {"name": "r²SCAN+U (U = 2.3 eV on Co) fit to collinear orders' energies, with a classical Monte Carlo", "program": "The DFT code and UppASD 6.0.2", "known_error": "On oxides and fluorides with a U it was mostly too low, and came within a quarter of the measured ordering temperature for 7 of 9 in our first test but only 1 of 11 in a second, where it gave 0.1 to 2 times the measured one, and it was far too high for a ferromagnetic iodide."}, "notes": ["These values belong to the calculated collinear order, which may well not be the real one, and another order would have others.", "The couplings are from the energies of collinear orders, with the relaxed crystal held. 10 runs were made, in cells of up to 36 atoms. The k-meshes have 16 to 36 points.", "The model leaves out anisotropy, which can hold a collinear order against a small gain.", "The Curie–Weiss temperature is much rougher than an ordering temperature, and can have the wrong sign where couplings compete.", "A coupling's neighbours are the number of such pairs that an atom of its first site has, on average.", "With the same couplings, quantum spins S would have mean-field and Curie–Weiss temperatures (S + 1)/S times as large as these classical ones.", "With a U the couplings and magnons may still be too strong. Classical spins order too low, which can hide that in the temperature.", "The remaining notes are on the crystal's structure and ground state.", "In our tests on five chlorides and bromides, the gap in r²SCAN with a U was up to 1.5 eV too narrow. We have tested no fluoride, whose gap may be several eV too narrow.", "r²SCAN+U can choose the wrong magnetic order, or give one to a crystal that really has none.", "With a U, an order of the d orbitals can distort a crystal far more than it really does."], "caution": "Some of these results are doubtful; see the notes after them.", "structure": {"cell": {"a": 8.063}, "sites": [["K", "8c", 0.25, 0.25, 0.25], ["Co", "4a", 0, 0, 0], ["F", "24e", 0.2216, 0, 0]], "relaxed_in": "r²SCAN+U (U = 2.3 eV on Co)", "starting_structure": "a calculated one from the Materials Project"}, "values": {"curie_temperature_K": null, "mean_field_temperature_K": null, "curie_weiss_temperature_K": -0.75, "model_keeps_the_order": false, "magnon_bandwidth_meV": null, "mean_spins_with_what_they_induce_μB": {"Co": 1.0}, "chief_couplings": [{"pair": "Co–Co", "distance_Å": 5.7, "neighbours": 12, "J_meV": -0.02}]}, "ground_state": {"method": "r²SCAN+U", "program": "dft", "energy_above_hull_meV_per_atom": 0, "magnetic_order": "ferromagnetic", "kind_of_order_is_decided_in_this_method": false}, "notes_on_the_results": {"notes": ["They are fitted to E = −Σ J e·e over pairs of unit vectors, so a positive J favours parallel spins. There are 2 couplings, out to 8.1 Å, which take in those of longer bonds. Of the couplings, 1 is too small to tell from none, and taken as none. The fit misses the energies by 0.00 meV per spin, where those energies span 0.13 meV per spin. One of the orders lies 0.13 meV per spin below the calculated order.", "All of one atom's couplings add up to: Co −0.19 meV.", "Cooled in UppASD, the model ends in another collinear order, 0.13 meV per spin below this order. In that state the Co–Co pairs at 5.70 Å that are parallel in this order have a mean cosine of −0.33.", "In a classical Monte Carlo (UppASD) the cooled state orders at 0.08 K, against 0.25 K in mean field. Since that state isn't the collinear order that was calculated, neither of its temperatures is given as a value. In one direction its order has next to no stiffness, since its layers or chains are hardly coupled or since couplings cancel, and a lone layer or chain of such spins never quite orders. So the Monte Carlo's figure is only an estimate: the temperature at which the order spreads across the finite sample that was simulated, or across one of its layers. Whether and where the real crystal orders would depend on its anisotropy and on quantum fluctuations, which are left out.", "The remaining notes are on the crystal's structure and ground state.", "The crystal's relaxation began in space group I4/mmm with 9 atoms in the primitive cell, and ended within 0.03 Å of the higher symmetry of space group Fm-3m.", "The magnetic order is undecided, since the lowest states are too close to rank with confidence.", "The gap depends on the order: in r²SCAN+U and on the same k-points, another state, with opposed spins and no net moment, has a gap that is 0.07 eV wider."]}, "run_times": {"this_property": ["r²SCAN+U single point, 7 runs (spin-polarised): from 26 s (18 atoms, 36 k-points) to 86 s (36 atoms, 16 k-points) on 4 vCPUs (Intel Xeon), summing to 5.3 min.", "r²SCAN+U single point, 3 runs (36 atoms, 16 k-points, spin-polarised): 9 to 17 s each on 16 vCPUs, summing to 39 s.", "UppASD, classical Heisenberg Monte Carlo temperature scan with the model's ground state (1 spin and 6 couplings per cell, supercells of some thousands of spins): 53 s on 16 vCPUs (AMD EPYC).", "Together these used 46 vCPU-minutes."]}}